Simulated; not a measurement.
{"formula": "C6H20FeN14O8", "space_group": "P-1", "property": "relaxed structure and formation energy", "method": {"name": "r²SCAN+rVV10", "program": "dft", "known_error": "On molecular and organic crystals with hydrogen in our tests, none with a Hubbard U, it put 14 formation energies 0.1 eV per atom below their measured enthalpies, and made volumes 5% too small, on average. Its competing phases and elements may have used any of our builds. Put on one zero, their energies agreed within 0.13 meV per atom in nine of ten, but about one magnetic run in fifty ended in another state."}, "notes": ["The hull is built from a list of measured and predicted phases of these elements, in the same method. Most of those were relaxed by a learned potential and then loosely by DFT, which in a few left the potential's cell as it was.", "In our tests the cohesive energies of 22 transition metals missed by 0.4 eV per atom on average, and a compound carries its elements' errors in proportion.", "The formation energy leaves out zero-point energy, which matters with so much hydrogen.", "The cohesive energy is relative to free atoms, and not to free molecules.", "An organic compound can lie far above the hull and still keep, since its bonds change only over high barriers.", "The groups are judged by their atoms' distances, and leave out bonds to metals.", "A label such as C1 counts that element's sites, in the structure's order.", "The formation energy is relative to ferromagnetic bcc Fe, graphite, O₂ molecules, N₂ molecules and H₂ molecules.", "Our list of phases has no other structure of this formula, so none was compared.", "Without a U, the gap in r²SCAN+rVV10 of a compound with moments on an open d shell can be several times too narrow.", "r²SCAN+rVV10 can choose the wrong magnetic order, or give one to a crystal that really has none."], "caution": "Some of these results are doubtful; see the notes after them.", "structure": {"cell": {"a": 6.359, "b": 7.405, "c": 10.585, "alpha": 104.14, "beta": 94.81, "gamma": 110.7}, "sites": [["Fe", "1a", 0, 0, 0], ["C", "2i", 0.1253, 0.2874, 0.2896], ["C", "2i", 0.2288, 0.5885, 0.2662], ["C", "2i", 0.27, 0.5668, 0.4966], ["O", "2i", 0.1944, 0.0877, 0.6359], ["O", "2i", 0.2113, 0.1761, 0.899], ["O", "2i", 0.2699, 0.9471, 0.094], ["O", "2i", 0.3643, 0.6394, 0.9662], ["N", "2i", 0.0971, 0.2695, 0.1626], ["N", "2i", 0.1625, 0.4599, 0.1477], ["N", "2i", 0.2087, 0.4872, 0.3593], ["N", "2i", 0.2524, 0.4505, 0.5763], ["N", "2i", 0.3301, 0.5831, 0.6974], ["N", "2i", 0.354, 0.7628, 0.5611], ["N", "2i", 0.3899, 0.7669, 0.6888], ["H", "2i", 0.086, 0.1661, 0.3346], ["H", "2i", 0.2129, 0.1434, 0.8032], ["H", "2i", 0.2087, 0.1969, 0.5964], ["H", "2i", 0.2648, 0.0028, 0.5869], ["H", "2i", 0.2635, 0.5355, 1.0006], ["H", "2i", 0.2902, 0.7506, 0.2894], ["H", "2i", 0.3108, 0.839, 0.0411], ["H", "2i", 0.3382, 0.5889, 0.869], ["H", "2i", 0.3713, 0.2496, 0.9476], ["H", "2i", 0.4025, 0.0426, 0.1622]], "relaxed_in": "r²SCAN+rVV10", "before_relaxation": {"source": "a measured one from the Crystallography Open Database", "space_group": "P-1", "cell": {"a": 6.549, "b": 7.566, "c": 10.749, "alpha": 104.83, "beta": 94.61, "gamma": 111.19}, "sites": [["Fe", "1a", 0, 0, 0], ["C", "2i", 0.128, 0.2895, 0.2905], ["C", "2i", 0.2295, 0.5848, 0.2708], ["C", "2i", 0.2714, 0.5666, 0.4994], ["O", "2i", 0.198, 0.0884, 0.6376], ["O", "2i", 0.2179, 0.1693, 0.9024], ["O", "2i", 0.2603, 0.9455, 0.0923], ["O", "2i", 0.3582, 0.6376, 0.9667], ["N", "2i", 0.0986, 0.2707, 0.1651], ["N", "2i", 0.1646, 0.4601, 0.1518], ["N", "2i", 0.2096, 0.4863, 0.3619], ["N", "2i", 0.2512, 0.4533, 0.577], ["N", "2i", 0.3333, 0.5867, 0.6979], ["N", "2i", 0.3595, 0.7603, 0.5615], ["N", "2i", 0.3976, 0.7694, 0.6893], ["H", "2i", 0.0972, 0.1823, 0.3264], ["H", "2i", 0.2192, 0.1415, 0.8217], ["H", "2i", 0.2402, 0.1909, 0.6133], ["H", "2i", 0.2561, 0.0162, 0.5947], ["H", "2i", 0.2662, 0.5481, 0.9906], ["H", "2i", 0.2834, 0.7254, 0.291], ["H", "2i", 0.2949, 0.8519, 0.0536], ["H", "2i", 0.3306, 0.5927, 0.8845], ["H", "2i", 0.3517, 0.2401, 0.9385], ["H", "2i", 0.3617, 0.0107, 0.1591]]}}, "values": {"formation_energy_eV_per_atom": -0.427, "energy_above_hull_meV_per_atom": 207, "cohesive_energy_eV_per_atom": 4.26, "band_gap_eV": 1.25, "gap_is_direct": false, "least_direct_gap_eV": 1.27, "density_g_per_cm3": 1.77, "volume_Å3_per_atom": 9.06, "magnetic_order": "ferromagnetic", "kind_of_order_is_decided_in_this_method": false, "net_moment_μB_per_formula_unit": 4.0, "covalent_groups_of_non_metals_per_formula_unit": {"C3H2N7": 2, "H2O": 8}, "dimensions_of_bonding": 0, "is_polar": false, "nearest_neighbours_Å": {"O–H": 0.97, "C–H": 1.08, "C–N": 1.3, "N–N": 1.31, "Fe–O": 2.08}, "neighbours": {"Fe": "4 O (2 at 2.08 and 2 at 2.11 Å) and 2 N at 2.14 Å [FeO₄N₂ octahedron, angles 87 to 93°]", "C1 and C2": "1 H at 1.08 Å and 2 N at 1.30 to 1.37 Å (N–C–N 109 to 110°)", "C3": "3 N (2 at 1.33 and 1 at 1.39 Å)", "O1 and O4": "2 H at 0.97 to 0.98 Å (108 to 109° apart)", "O2 and O3": "2 H at 0.98 to 0.99 Å (108 to 109° apart) and 1 Fe at 2.08 to 2.11 Å", "N1": "1 C at 1.31 Å, 1 N at 1.37 Å (C–N–N 108°) and 1 Fe at 2.14 Å", "N2, N4 and N6": "1 C at 1.30 to 1.33 Å and 1 N at 1.34 to 1.37 Å (C–N–N 103 to 107°)", "N3": "3 C (1 at 1.36, 1 at 1.37 and 1 at 1.39 Å)", "N5 and N7": "2 N at 1.31 to 1.34 Å (110° apart)", "H1 and H6": "1 C at 1.08 Å", "H2, H7 and H9": "1 O at 0.99 Å, facing 1 O at 1.65 to 1.70 Å (O–H···O 172 to 176°)", "H3, H5, H8 and H10": "1 O at 0.98 Å, facing 1 N at 1.80 to 1.87 Å (O–H···N 148 to 168°)", "H4": "1 O at 0.97 Å, facing 1 N at 2.01 Å (O–H···N 150°)"}, "lowest_mixture_of_other_formulas": [{"formula": "NH4CH2O2N", "space_group": "Ibam", "share_of_atoms": 0.73, "formation_energy_eV_per_atom": -0.731, "structure_is_from": "the Materials Project"}, {"formula": "N2", "space_group": "P4_2/mnm", "share_of_atoms": 0.143, "formation_energy_eV_per_atom": -0.047, "structure_is_from": "the Materials Project"}, {"formula": "Fe2O3", "space_group": "R-3c", "share_of_atoms": 0.051, "formation_energy_eV_per_atom": -1.735, "structure_is_from": "the Materials Project"}, {"formula": "C", "share_of_atoms": 0.051}, {"formula": "C3H6N6", "space_group": "P2_1/c", "share_of_atoms": 0.025, "formation_energy_eV_per_atom": -0.23}], "energy_above_that_mixture_meV_per_atom": 207}, "measured": ["Measured at 120 K: a = 6.549 Å, b = 7.566 Å, c = 10.749 Å, α = 104.83°, β = 94.61° and γ = 111.19° (Naik et al., Inorganic chemistry, 2014; COD 4337406). The relaxed volume is 5.7% smaller. In the measured cell, the relaxed fractional coordinates put every atom but H within 0.09 Å of its measured place, and every H within 0.29 Å. A measured place of H is often rough, above all where it was found with X-rays, which hardly see H and put it too near the atom that it is bonded to.", "Measured: volume 9.62 Å³/atom (120 K, diffraction)."], "notes_on_the_results": {"notes": ["DFT reaches this structure both by itself and after a learned potential has taken the relaxation's first steps. No distortion of lower symmetry was looked for, except any that an order of spins or orbitals brings, so the crystal may be unstable against one.", "The lowest orders that were compared lie within 1 meV per magnetic atom of each other, so in this method the crystal would order only below about 10 K, if at all, unless other pairs of spins couple more strongly.", "Its volume ends 6% smaller than in the measured structure from which it began. The calculation leaves out thermal and zero-point expansion.", "The strongest bonds, judged by their lengths, form separate FeC₆O₄N₁₄H₁₂ and H₂O groups, and the shortest contact between those is O–H at 1.65 Å. Between atoms other than H it is O–O at 2.64 Å.", "The relaxed crystal is itself among the listed phases, and the Materials Project or the COD lists a sample in its space group.", "The magnetic order is undecided, since the lowest states are too close to rank with confidence.", "The band gap is indirect, from Γ to the zone-boundary point k = (0.5, 0, 0). Both edges of the gap belong to the minority spin. The least direct gap within one spin lies at Γ. Here k is in the reciprocal axes of the conventional cell."]}, "run_times": {"relaxation_and_ground_state": ["The learned potential PET-OMat, first guess at the structure, which DFT may not use (49 atoms): 21 s on 4 vCPUs (Intel Xeon).", "r²SCAN+rVV10 single point, 19 runs: from 6 s (49 atoms, 18 k-points, light settings) to 64 s (49 atoms, 120 k-points, spin-polarised) on 16 vCPUs, summing to 4.8 min.", "r²SCAN+rVV10 relaxation, 10 runs: from 19 s (49 atoms, 24 k-points, spin-polarised, 2 steps) to 71 s (49 atoms, 24 k-points, spin-polarised, 14 steps) on 16 vCPUs (AMD EPYC), summing to 8.1 min.", "r²SCAN+rVV10 single point with band energies, 2 runs (49 atoms, 120 k-points, spin-polarised): 67 s (bands at 22 k-points) and 99 s (bands at 102 k-points) on 16 vCPUs (AMD EPYC).", "Together these used 4.2 vCPU-hours."]}}